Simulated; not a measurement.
{"formula": "CaNb2O3(PO4)2", "space_group": "C2/c", "property": "Seebeck coefficient against doping and temperature", "of": {"carriers": "holes"}, "method": {"name": "Boltzmann equation at a constant relaxation time, on r²SCAN's bands with spin–orbit coupling", "program": "The DFT code and BoltzTraP2 26.3.1", "known_error": "In our only tests with gaps over 1 eV in r²SCAN, on three oxides and TiCoSb, whose gaps reach 2.2 eV, it fell short of all 14 measured coefficients, typically by a third. Our checks add no k-points between the lines that a note describes, so a value can occasionally be off by several times what they show, above all where many bands cross near an edge, as in a supercell."}, "notes": ["Each mass is that of one parabolic band with as many holes and the same conductivity or Seebeck coefficient.", "The values without an axis are for grains of all orientations side by side. In so low a symmetry the axes are the conductivity's principal ones, which are found anew at each doping and temperature.", "While one sign of carrier conducts, the coefficient depends on how the relaxation time changes with energy, and not on its length. The second set of values has scattering in proportion to the density of states, which in doped crystals missed measurements by more, nearly always falling short, and sometimes had the wrong sign.", "Doping only moves the Fermi level in the static crystal's bands, which is crude at 10²¹ per cm³. Phonon drag and polarons are left out, and whether the crystal can be so doped or so heated isn't calculated.", "The remaining notes are on the crystal's structure and ground state.", "In a wide-gap oxide of Ti, V, Nb, Ta, Mo or W, the gap in r²SCAN is typically 0 to 15% below the measured edge of absorption, by our tests."], "caution": "Some of these results are doubtful; see the notes after them.", "structure": {"cell": {"a": 14.952, "b": 10.811, "c": 5.231, "beta": 93.72}, "sites": [["Ca", "4e", 0, 0.106, 0.25], ["Nb", "8f", 0.1246, 0.3804, 0.2377], ["P", "8f", 0.1476, 0.1671, 0.7452], ["O", "4e", 0, 0.3327, 0.25], ["O", "8f", 0.0842, 0.0689, 0.6342], ["O", "8f", 0.1117, 0.4751, 0.9267], ["O", "8f", 0.1191, 0.2141, 0.006], ["O", "8f", 0.1495, 0.2752, 0.5526], ["O", "8f", 0.2439, 0.1155, 0.7862]], "relaxed_in": "r²SCAN", "starting_structure": "a calculated one from the Materials Project"}, "values": {"net_doping_per_cm3": [1e+18, 1e+19, 1e+20, 1e+21], "seebeck_coefficient_microvolt_per_K": {"300 K": [665, 467, 271, 96], "600 K": [764, 565, 368, 181], "900 K": [826, 628, 430, 238]}, "seebeck_coefficient_with_scattering_by_density_of_states_microvolt_per_K": {"300 K": [610, 412, 217, 45], "600 K": [705, 506, 309, 119], "900 K": [766, 568, 370, 178]}, "seebeck_coefficient_by_axis_microvolt_per_K": {"best conducting": {"300 K": [661, 463, 267, 89], "600 K": [754, 556, 359, 174], "900 K": [824, 625, 428, 240]}, "second": {"300 K": [664, 466, 271, 106], "600 K": [780, 582, 385, 197], "900 K": [833, 635, 437, 240]}, "third": {"300 K": [680, 481, 286, 102], "600 K": [762, 564, 366, 174], "900 K": [818, 619, 421, 228]}}, "conductivity_over_relaxation_time_1e18_per_ohm_m_s": {"300 K": [0.0055, 0.055, 0.53, 3.7], "600 K": [0.0029, 0.029, 0.28, 2.3], "900 K": [0.0019, 0.019, 0.19, 1.7]}, "conductivity_over_relaxation_time_by_axis_1e18_per_ohm_m_s": {"best conducting": {"300 K": [0.0092, 0.092, 0.88, 6.1], "600 K": [0.0046, 0.046, 0.45, 3.7], "900 K": [0.0029, 0.029, 0.29, 2.6]}, "second": {"300 K": [0.0047, 0.047, 0.45, 3.1], "600 K": [0.0027, 0.026, 0.26, 2.2], "900 K": [0.0019, 0.019, 0.18, 1.7]}, "third": {"300 K": [0.0025, 0.025, 0.25, 2.0], "600 K": [0.0014, 0.014, 0.14, 1.2], "900 K": [0.00091, 0.0091, 0.09, 0.8]}}, "fermi_level_below_the_valence_band_top_eV": {"300 K": [-0.14, -0.08, -0.02, 0.06], "600 K": [-0.36, -0.24, -0.12, 0.01], "900 K": [-0.6, -0.42, -0.24, -0.05]}, "conductivity_mass_in_electron_masses": {"300 K": [5.1, 5.1, 5.3, 7.5], "600 K": [9.8, 9.8, 10, 12], "900 K": [15, 15, 15, 17]}, "seebeck_mass_in_electron_masses": {"300 K": [3.8, 3.8, 3.7, 3.4], "600 K": [4.0, 4.0, 4.0, 4.1], "900 K": [4.4, 4.4, 4.4, 4.4]}, "highest_power_factor_over_relaxation_time_1e10_W_per_m_K2_s": {"300 K": 4.9, "600 K": 7.7, "900 K": 9.7}, "doping_at_that_power_factor_per_cm3": {"300 K": 3e+20, "600 K": 1e+21, "900 K": 1e+21}, "seebeck_coefficient_at_that_power_factor_microvolt_per_K": {"300 K": 178, "600 K": 181, "900 K": 238}, "gap_of_these_bands_eV": 3.11}, "ground_state": {"method": "r²SCAN", "program": "dft", "energy_above_hull_meV_per_atom": 0, "magnetic_order": "none"}, "notes_on_the_results": {"notes": ["The holes are so heavy that they may hop rather than move in bands, which the calculation assumes.", "The bands have a gap of 3.11 eV, against a gap of 3.11 eV without spin–orbit coupling.", "Within 0.3 eV of their top, the valence bands have maxima at Γ (one valley), at a point near k = (0.83, 0, 0.36) (2 valleys, 0.17 eV lower), at a point near k = (0.42, 0, −0.14) (2 valleys, 0.18 eV lower) and at Γ (one valley, 0.27 eV lower). Here k is in the reciprocal axes of the conventional cell. Valleys with a barrier of under 15 meV between them count as one. Where two bands cross, the interpolation can make the crossing look like a valley.", "The sums count the calculated bands' states within 1.2 eV of the band edges, with BoltzTraP2's limit on the Fermi function's argument (fd._FD_XMAX) set to 60. For the second set, our script finds the mean squared velocity at each energy in bins of 0.005 meV, on up to eight randomly shifted k-meshes.", "BoltzTraP2 interpolated the bands from 1,068 k-points that symmetry leaves distinct, and misses further points near the edges by about 1 meV. The crystal's lattice planes lie up to 8.8 Å apart, so each k-point near a band edge was put on a line of 16 across the zone, at right angles to those planes. As a check, the sums were repeated with lines of half as many, with other random shifts. That changes the given tables of Seebeck coefficients and conductivities by 3% or less, with a coefficient's size taken as at least 86 μV/K and at most 500.", "The highest power factor is sought among the dopings of 10¹⁷ to 10²¹ per cm³ that give the coefficient the carriers' own sign, and leave the Fermi level within 0.5 eV of the gap. At 600 and 900 K it is still rising at one of those limits."]}, "run_times": {"this_property": ["r²SCAN+SOC single point with band energies, 4 runs (32 atoms, 30 k-points): from 42 s (bands at 34 k-points) to 1.7 min (bands at 119 k-points) on 16 vCPUs (AMD EPYC), summing to 5.3 min.", "r²SCAN+SOC single point with band energies, 5 runs (32 atoms, 30 k-points): from 2.6 min to 5.2 min (both of those: bands at 145 k-points) on 16 vCPUs (Intel Xeon), summing to 19 min.", "BoltzTraP2, band interpolation and Boltzmann transport, 2 runs (32 atoms, 22 bands): 14 s (505 irreducible k-points) and 22 s (1,068 irreducible k-points) on 4 vCPUs (AMD EPYC).", "BoltzTraP2, band interpolation and search for valleys (32 atoms, 22 bands, 347 irreducible k-points): 3 s on 4 vCPUs (AMD EPYC).", "Together these used 6.4 vCPU-hours."]}}